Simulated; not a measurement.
{"material": "A free film of monoclinic (P2₁/c) Hf0.5Zr0.5O2 with (111) faces, 5 layers of cations thick, at its crystal's own lattice, with 1 × (O added as a peroxide) on each face of the cell", "series": ["A free film of monoclinic (P2₁/c) Hf0.5Zr0.5O2 with (111) faces, 5 layers of cations thick, at its crystal's own lattice, with both faces ended alike. What changes is the ending.", "A free film of a compound in the phase monoclinic (P2₁/c) with (111) faces, 5 layers of cations thick, at its crystal's own lattice, with 1 × (O added as a peroxide) on each face of the cell. What changes is the compound.", "A free film of Hf0.5Zr0.5O2 with faces that come from the fluorite cube's {111}, 5 layers of cations thick, at its crystal's own lattice, with 1 × (O added as a peroxide) on each face of the cell. What changes is the phase and its face.", "A free film of monoclinic (P2₁/c) Hf0.5Zr0.5O2 with (111) faces, 5 layers of cations thick, at its crystal's own lattice, with n × (O added as a peroxide) on each face of the cell. What changes is the number n."], "method": "Plane-wave PAW DFT in VASP 6.6.1, with static nuclei and a 600 eV cutoff, on a neutral periodic film of Zr10Hf10O42 with 14 Å of vacuum and a dipole correction. It was cut from the crystal's r²SCAN+rVV10 structure (indexed on a cell of 5.107, 5.209 and 5.268 Å at 90.0°, 99.2° and 90.0°), with a face of 7.295 × 7.409 Å at 115.0°. Hf and Zr fill alternate planes, which cross the film. Energies are on a 1×2 k-mesh that is shifted off Γ. Levels are on a 2×2 one with Γ, which can miss a band's edge, and so are HSE06's energies, as differences from r²SCAN+rVV10's. One-shot HSE06 is HSE06's energy and levels on r²SCAN+rVV10's orbitals, without self-consistency. There is no vibrational energy, substrate or electrode. The learned potential PET-MAD, with an electrostatic term of ours, relaxed 738 arrangements of a face on 1 cut of the crystal, with the inside held, and then 48 whole films. With its steps, r²SCAN+rVV10 relaxed 3 structures, and this is the lowest that keeps the phase. The others ended +0.05 and +0.18 eV from it. No larger cell was searched, and no other phase unless the film fell into it. Every atom was free, with no symmetry. The other functionals' values are single points on that structure and on its crystal's. By our own marks, a film keeps its phase if at most a twentieth of its middle layers' bonds break, as few are new, and as vectors they lie within 0.42 Å of the crystal's on average. A bond that moves by over 1.2 Å counts as broken.", "known_errors": ["We have no measured energy for this sort of ending.", "The crystals' ionisation energies in HSE06, one-shot or self-consistent, against 9 from photoemission on oxides and GaN: 7% off on average (our mark is 10%), and 3 are too large in size; the changes between them are 71% off (mark 50%), and 24 of 27 go the right way. This missed our marks.", "A search with twice the effort, from another seed, found a lower form, by over 0.02 J/m², in 3 of 34 films with an ending or moved ions that keep their phase. The largest gain was 0.09 J/m², or 8% of their mean surface energy.", "The records give the forms so found, but a film with no such start may have missed as much.", "In PBEsol, Quantum ESPRESSO's energies for each area differ from VASP's by 1.1% on average, in 82 of our bare films.", "On average over the 306 of our bare Hf0.5Zr0.5O2 films that had both, one-shot HSE06 differs from self-consistent HSE06 by 0.2% in the energy for each area, +0.05 eV (+0.6%) in the ionisation energy and +0.13 eV (+2.4%) in the gap."], "thickness_at_the_crystal's_density_nm": 1.41, "r²SCAN+rVV10_phase": "Of the 56 bonds that its middle has as cut, it has broken 0, and it has made 0 new. As vectors they lie 0.07 Å from the crystal's. The coordination there is 6.7. So it keeps its phase.", "energies": {"about": "The film's energy over that of its crystal and the gases, for the area of its two faces, so it's their mean. The cell takes up 1 O2, as free molecules at 0 K.", "surface_energy_J_per_m2": {"r²SCAN+rVV10": 1.711, "r²SCAN": 1.515, "PBEsol": 1.397, "LDA": 1.53, "one-shot HSE06": 1.448, "spread_as_percent_of_the_main_value": 18}, "the_compound's_usual_phase": "monoclinic (P2₁/c)", "the_film's_energy_over_that_phase's_crystal_and_the_gases_meV_per_cation": {"r²SCAN+rVV10": 523.1, "r²SCAN": 463.1, "PBEsol": 427.1, "LDA": 467.8, "one-shot HSE06": 442.6}, "coverage": "2.04 × (O added as a peroxide) per nm²", "energy_of_the_change_from_the_bare_film_eV": {"for": "each (O added as a peroxide)", "r²SCAN+rVV10": 0.206, "r²SCAN": 0.319, "PBEsol": 0.175, "LDA": -0.148, "one-shot HSE06": 0.47, "methods_agree_on_the_sign": "no"}}, "r²SCAN+rVV10_stress": {"about": "The film's stress beyond its crystal's, as the mean of its two faces. It's positive where a face would shrink, and x is along the cell's first axis.", "surface_stress_N_per_m": {"xx": 2.21, "yy": 3.77, "xy": -0.38}}, "levels_eV": {"the_top's_vacuum_over_the_bottom's": {"r²SCAN+rVV10": -0.08, "r²SCAN": -0.09, "PBEsol": -0.08, "LDA": -0.08}, "about_the_edges": "Against the vacuum beside each face. The film's own edges are its last filled and first empty levels, wherever in the film they lie. The crystal's edges are those of the bulk, placed by the mean potential at the middle layers' cations, so they leave out surface states and confinement.", "the_film's_own_edges": {"r²SCAN+rVV10": {"top": {"ionisation_energy": 6.56, "electron_affinity": 3.07}, "bottom": {"ionisation_energy": 6.64, "electron_affinity": 3.16}, "gap": 3.49}, "one-shot HSE06": {"top": {"ionisation_energy": 7.45, "electron_affinity": 2.62}, "bottom": {"ionisation_energy": 7.54, "electron_affinity": 2.7}, "gap": 4.84}}, "the_crystal's_edges": {"r²SCAN+rVV10": {"top": {"ionisation_energy": 7.47, "electron_affinity": 3.21}, "bottom": {"ionisation_energy": 7.56, "electron_affinity": 3.29}, "gap": 4.27}, "one-shot HSE06": {"top": {"ionisation_energy": 8.21, "electron_affinity": 2.76}, "bottom": {"ionisation_energy": 8.29, "electron_affinity": 2.85}, "gap": 5.45}}, "change_in_the_crystal's_ionisation_energy_from_the_bare_film_as_the_faces'_mean": {"r²SCAN+rVV10": 0.24, "one-shot HSE06": 0.24, "methods_agree_on_the_sign": "yes"}, "a_triplet's_energy_over_this_state_in_r²SCAN+rVV10": "about 3.3. "}, "r²SCAN+rVV10_structure": {"about": "Coordinations are Hoppe's effective ones, with their weighted bond lengths. An anion's charge is Bader's, with its hydrogens'. A face's anions are those down to 1.2 Å under its outer layer of cations.", "space_group_within_0.05_A": "P1", "its_cut_leaves_two_like_faces": true, "the_crystal": {"coordination": 6.7, "bond_A": 2.134, "bader_charge_e": 2.66, "anions": ["4 O on 3 cations at 2.09 Å, -1.31 e", "4 O on 4 cations at 2.20 Å, -1.36 e"]}, "layers_of_cations_from_the_top": {"coordination": [6.0, 6.7, 6.7, 6.7, 6.0], "bond_A": [2.126, 2.129, 2.131, 2.13, 2.123], "bader_charge_e": [2.64, 2.67, 2.66, 2.66, 2.63]}, "spacings_between_them_A": [2.821, 2.833, 2.834, 2.817], "their_changes_from_the_crystal's_percent": [-0.1, 0.3, 0.4, -0.3], "each_face's_anions_and_any_foreign_ones_inside": {"top": ["1 O on 2 cations at 1.99 Å, -1.23 e", "4 O on 3 cations at 2.13 Å, -1.32 e", "2 O on 4 cations at 2.20 Å, -1.35 e", "2 O of a peroxide on 2 cations at 2.26 Å, -0.70 e"], "bottom": ["1 O on 2 cations at 1.99 Å, -1.23 e", "4 O on 3 cations at 2.13 Å, -1.32 e", "2 O on 4 cations at 2.20 Å, -1.35 e", "1 O of a peroxide on 1 cation at 2.13 Å, -0.64 e", "1 O of a peroxide on 2 cations at 2.15 Å, -0.75 e"]}, "cell_A": [[7.295, 0.0, 0.0], [-3.13, 6.715, 0.0], [0.0, 0.0, 27.5]], "fractional_positions": {"O": "0.3375 0.2497 0.7461; 0.5150 0.9813 0.7382; 0.5492 0.7965 0.7369; 0.9786 0.3449 0.7366; 0.9520 0.8457 0.7265; 0.1812 0.6812 0.6883; 0.5849 0.5217 0.6822; 0.1163 0.1671 0.6705; 0.7514 0.2534 0.6649; 0.7128 0.9063 0.6440; 0.3455 0.0081 0.6374; 0.8982 0.6353 0.6280; 0.3048 0.5032 0.6239; 0.5348 0.3330 0.5836; 0.9391 0.1844 0.5769; 0.4851 0.8237 0.5702; 0.1365 0.9253 0.5613; 0.0664 0.5645 0.5431; 0.7126 0.6663 0.5353; 0.2597 0.3131 0.5245; 0.6622 0.1626 0.5186; 0.9006 0.9947 0.4817; 0.3027 0.8388 0.4749; 0.8488 0.4854 0.4662; 0.5014 0.5879 0.4577; 0.4295 0.2266 0.4398; 0.0756 0.3278 0.4311; 0.6234 0.9684 0.4225; 0.0272 0.8235 0.4168; 0.2581 0.6547 0.3772; 0.6642 0.5151 0.3719; 0.2157 0.1425 0.3639; 0.8568 0.2458 0.3560; 0.8114 0.8960 0.3361; 0.4447 0.9832 0.3309; 0.9795 0.6313 0.3169; 0.3790 0.4764 0.3131; 0.6111 0.3143 0.2750; 0.5819 0.8023 0.2644; 0.0101 0.3523 0.2614; 0.0456 0.1694 0.2608; 0.2341 0.9051 0.2539", "Hf": "0.2483 0.9972 0.7092; 0.8080 0.0414 0.7087; 0.6227 0.6393 0.6103; 0.1901 0.7159 0.6064; 0.9835 0.3061 0.5055; 0.5479 0.3777 0.5030; 0.3489 0.9649 0.4041; 0.9103 0.0359 0.4004; 0.6966 0.6224 0.3017; 0.2773 0.7046 0.2963", "Zr": "0.2916 0.4526 0.7063; 0.8652 0.5286 0.6997; 0.6523 0.1178 0.6001; 0.2127 0.1891 0.5967; 0.0151 0.7765 0.4978; 0.5787 0.8474 0.4951; 0.3715 0.4365 0.3944; 0.9393 0.5132 0.3902; 0.7547 0.1093 0.2911; 0.3119 0.1543 0.2903"}}, "run_times": ["a crystal's r²SCAN+rVV10 relaxation in VASP, with steps from PET-MAD (12 atoms): 255 s on 16 vCPUs (AMD EPYC).", "a search of the faces with the learned potential PET-MAD, 5 runs (60 to 62 atoms): 207 to 643 s each on 16 vCPUs (AMD EPYC, Intel Xeon).", "a film's r²SCAN+rVV10 relaxation in VASP, with steps from PET-MAD, 4 runs (60 to 62 atoms): 537 to 1,168 s each on 16 vCPUs (AMD EPYC, Intel Xeon).", "relaxations with the learned potential PET-MAD, 3 runs (60 to 62 atoms): 35 to 81 s each on 8 vCPUs (AMD EPYC).", "a film's single points in VASP, in r²SCAN+rVV10, r²SCAN, PBEsol and the LDA, with Bader's charges by critic2, 2 runs (60 to 62 atoms): 1,154 to 1,417 s each on 16 vCPUs (AMD EPYC, Intel Xeon).", "a film's r²SCAN+rVV10 single point in VASP, as a triplet (62 atoms): 1,799 s on 16 vCPUs (AMD EPYC).", "a film's one-shot HSE06 single point in VASP, after one in r²SCAN+rVV10, 2 runs (60 to 62 atoms): 1,545 to 1,734 s each on 16 vCPUs (AMD EPYC).", "a crystal's single points in VASP, in r²SCAN+rVV10, r²SCAN, PBEsol and the LDA, with Bader's charges by critic2 (12 atoms): 268 s on 8 vCPUs (AMD EPYC).", "a crystal's one-shot HSE06 single point in VASP, after one in r²SCAN+rVV10, 2 runs (12 atoms): 210 to 264 s each on 8 vCPUs (AMD EPYC).", "a crystal's single points in VASP, in r²SCAN+rVV10, r²SCAN, PBEsol and the LDA, with Bader's charges by critic2 (12 atoms): 322 s on 16 vCPUs (AMD EPYC).", "a molecule's r²SCAN+rVV10 relaxation in VASP, with steps from PET-MAD, and its single points in the other functionals (2 atoms): 832 s on 16 vCPUs (AMD EPYC)."]}